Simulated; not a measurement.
{"formula": "ScHfAu", "space_group": "C2/m", "property": "orbital make-up of the electronic states", "method": {"name": "r²SCAN, with Löwdin's projections of the states", "program": "our DFT code", "known_error": "In our tests on 61 crystals, our DFT code and VASP agreed within 0.05 eV on a centre and 1 point on a share nine times in ten, but another choice of orbitals often changes a share by 10 to 60% of itself, and typically moves a centre by 0.1 eV, or by 0.3 for an early metal's d and 0.7 for a metal's p."}, "notes": ["Our DFT code projects the states on free atoms' orbitals, made orthogonal by Löwdin's method, and our own script averages over energy, so counts and shares are approximate.", "A shell's centre is the mean energy of the middle 80% of its filled states, over all its element's atoms, and its marks are the means around their 10% and 90% points. Its count includes its share of the bonds, so a formally empty shell has one too.", "Energies are from the Fermi level, and states are counted down to −12 eV, or −17 for Sc 3d and Hf 5d. A shell may have gaps between its marks, so its centre is a mean and needn't be a level. Weight in a distant band can pull a mark far out, and the centre too.", "Densities of states are of both spins, and are converged to about 5%, except beside narrow peaks and in dips. Those at the Fermi level are averaged over about 0.1 eV, so beside a steep edge they take in its tail.", "The rest of the states lies in shells that aren't named, such as most elements' outer s, or in no orbital, as between the atoms. Most metals' empty p shells aren't projected on, so their neighbours' counts and shares take in part of that weight.", "The d shell of Sc is wide enough to take in part of the neighbours' states, so its weight in the filled states and at the Fermi level can be too high.", "These states are calculated without spin–orbit coupling, which would split Au 5d and Hf 5d."], "structure": {"cell": {"a": 15.098, "b": 3.342, "c": 4.912, "beta": 90.51}, "sites": [["Sc", "4i", 0.0837, 0, 0.2262], ["Hf", "4i", 0.2285, 0, 0.7475], ["Au", "4i", 0.4204, 0, 0.2972]], "relaxed_in": "r²SCAN", "starting_structure": "a calculated one from the Alexandria database"}, "values": {"filled_shells": {"Sc 3d": {"electrons_per_atom": 1.8, "centre_eV": -1.96, "lower_mark_eV": -5.6, "upper_mark_eV": -0.2}, "Hf 5d": {"electrons_per_atom": 3.2, "centre_eV": -1.8, "lower_mark_eV": -5.0, "upper_mark_eV": -0.4}, "Au 5d": {"electrons_per_atom": 9.5, "centre_eV": -5.35, "lower_mark_eV": -6.0, "upper_mark_eV": -4.3}}, "states_at_the_fermi_level_per_eV_per_atom": 0.74, "mean_states_per_eV_per_atom_in_ranges_from_the_fermi_level": {"−1.5 to 0 eV": 0.75, "−0.3 to 0 eV": 0.68, "0 to 0.3 eV": 0.79, "0 to 1.5 eV": 1.1}, "shares_at_the_fermi_level_percent": {"Sc 3d": 39, "Hf 5d": 35, "Au 5d": 5, "the rest": 21}, "states_at_the_fermi_level_per_eV_per_atom_of_its_element": {"Sc 3d": 0.85, "Hf 5d": 0.78, "Au 5d": 0.1}}, "ground_state": {"method": "r²SCAN", "program": "our DFT code", "energy_above_hull_meV_per_atom": 100, "magnetic_order": "none"}, "notes_on_the_results": {"notes": ["Within 1.5 eV of the Fermi level the density of states, per eV and atom and averaged over about 0.1 eV, is highest (1.59) at the upper end of that range. Within 1.5 eV of the Fermi level it is lowest (0.67) at −0.15 eV."]}, "run_times": {"this_property": ["Our DFT code, r²SCAN single point with density of states (6 atoms, 847 k-points, 5,600-point k-mesh for the density of states): 75 s on 16 vCPUs (Intel Xeon)."]}}